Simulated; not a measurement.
{"formula": "TiMo2AlC2", "space_group": "P6_3/mmc", "property": "barrier to an atom's migration", "of": {"atom": "Al", "mechanism": "vacancy", "path": "the easiest"}, "method": {"name": "r²SCAN in a supercell, on paths from nudged elastic bands in the learned potential PET-MAD", "program": "The DFT code, with UPET 0.3.1 and ASE 3.30 for the paths", "known_error": "For vacancies in eight pure metals in our tests, plain r²SCAN missed measured barriers by 0.12 eV on average."}, "notes": ["The barrier is the least energy, above the lowest form of one isolated vacancy, at which the hops that were found join into an endless path. The energy to make the vacancy, its binding to other defects, and zero-point motion are left out.", "The supercell has 108 atoms and repeats every 9.0 Å, with the crystal's lattice held. The vacancy is neutral, since the crystal is a metal.", "The potential's own figures and the size corrections come from structures that the learned potential PET-MAD relaxed and DFT didn't. The potential was trained on r²SCAN.", "Only hops between Al's own sites were tried, though in an alloy a path through another element's may be lower.", "Each energy has its own size correction, for the strain between the defect and its periodic copies, which the potential finds in a cell of 324 atoms.", "The search follows a limited number of forms and hops, and can miss a lower path.", "Fixed settings of the search for hops, unless a run says otherwise: BFGS relaxes the defect's forms to 0.015 eV/Å or for 150 steps, whichever comes first. Each hop is first relaxed halfway along, in up to 5 of the roomiest ways past the atoms in between. Only hops that may bear on a barrier, and a few more, get a band, by one of those ways. Another way gets one only if its middle lies below that band's top, so a lower way can be missed. A band starts with 5 to 9 images between its ends, and has springs of 1 eV/Å² and the improved tangent. FIRE moves it to 0.3 eV/Å or for 25 steps, and then, with its top image climbing and looser limits for the others, to 0.04 eV/Å or for 80 steps. A band that passes a resting place is split there. A top image that hasn't settled is then moved on its own, by BFGS. A hop is given up if its ends relax to other places, if over 0.12 eV/Å is left on its top image, or if an atom jumps over 2.2 Å between images. In a larger cell BFGS relaxes each form and saddle to 0.01 eV/Å or for 110 steps, with a saddle kept from moving along its unstable mode, or along its band if none is found. It counts as lost there if its fastest atom's distance to one of its 4 nearest neighbours changes by over 0.3 Å. Any band still running 120 minutes into the search is stopped, and so is any relaxation at 180 minutes.", "Fixed settings of the denser bands in PET-MAD: up to 12 hops that still have no saddle, and may decide the easiest path or the barrier that was asked for, get such bands from two starts, and keep the lower. Those have 7 to 35 images between their ends, whatever number the run has set, and springs of 5 eV/Å². FIRE moves them whole for up to 250 steps, and only then do their top images climb, by BFGS. They are given up 220 minutes into the search, and in this potential the search's other two limits on time are 180 minutes longer than usual.", "Fixed settings of DFT's correction of a hop: it takes up to 10 quasi-Newton steps, which start from the potential's force constants and move no atom over 0.2 Å. They end once the next is predicted to change the energy by under 0.02 eV, or 0.06 after the last that is allowed, and that change is added. A saddle whose first forces reach 0.15 eV/Å (rms) is also tested by a step off it, if any step is left."], "structure": {"cell": {"a": 2.988, "c": 18.74}, "sites": [["Ti", "2a", 0, 0, 0], ["Mo", "4f", "1/3", "2/3", 0.1336], ["Al", "2b", 0, 0, 0.25], ["C", "4f", "1/3", "2/3", 0.5684]], "relaxed_in": "r²SCAN", "starting_structure": "a calculated one from the Open Quantum Materials Database"}, "values": {"barrier_eV": 0.62, "path_crosses_the_crystal": "in the ab plane", "hops_calculated_in_DFT": [{"between": "two Al sites", "length_Å": 2.99, "direction": "along a", "saddle_above_the_lowest_form_eV": 0.62}], "neighbours_of_the_moving_atom": {"at_the_limiting_saddle": "6 Mo at 2.58 to 2.96 Å, 2 C at 3.45 Å and 2 Al at 2.56 to 2.78 Å", "nearest_other_atom_there": "Al at 3.74 Å", "nearest_Mo_there_had_they_not_moved": "2.47 to 3.00 Å", "nearest_Mo_when_it_is_on_its_lattice_site": "6 at 2.78 Å"}, "size_correction_in_the_barrier_eV": -0.04, "by_the_learned_potential_alone": {"barrier_eV": 0.42, "energies_along_the_limiting_hop_without_size_correction_eV": [0.0, 0.17, 0.37, 0.46, 0.38, 0.18, 0.0], "limiting_hop_bows_by_Å": 0.3}}, "ground_state": {"method": "r²SCAN", "program": "dft", "energy_above_hull_meV_per_atom": 5, "magnetic_order": "none"}, "notes_on_the_results": {"notes": ["On the potential's vacancy and saddle, r²SCAN found forces of 0.15 eV/Å (rms). Relaxing them in r²SCAN moved atoms by up to 0.09 Å. That took 2 steps for the vacancy and 4 steps for the saddle.", "No barrier is given for all three directions, since Al's sites don't join up in all three directions by hops of up to 6.3 Å, the longest that the search follows.", "In the supercell the potential has 0.46 eV for the saddle that limits its own easiest path, and on the same structures, with no atom moved, a second potential, PET-OMat, has 0.80 eV."]}, "run_times": {"this_property": ["The learned potential PET-MAD, relaxations and nudged elastic bands for a vacancy's hops, then single points of the smaller cell in PET-OMat (107 atoms, at least 1 path, minima and saddles relaxed again with 323 atoms): 2.9 min on 16 vCPUs (AMD EPYC).", "The learned potential PET-MAD, finite-difference Hessian to precondition DFT's steps, 2 runs (107 atoms): 3.5 to 3.6 min each on 4 vCPUs (AMD EPYC).", "r²SCAN single point, 9 runs (107 atoms, 75 k-points): 61 s to 6.2 min each on 16 vCPUs, summing to 20 min.", "Together these used 6.6 vCPU-hours."]}}